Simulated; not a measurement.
{"formula": "TmMo6Se8", "space_group": "R-3", "property": "surface energy and work function", "of": {"face": "(1 0 -1 1)", "termination": "half a plane of Tm, with Se at 0.82 Å beneath it as cut"}, "method": {"name": "r²SCAN on a slab", "program": "our DFT code", "known_error": "In our r²SCAN tests, work functions were 0.2 eV too low on average and up to 0.7 (37 faces of 16 crystals), and five elements' mean surface energies within 21% of measurement; compounds' are untested."}, "notes": ["The surface stress is rough: in our test on one face of a metal, it went from 0.8 to 1.9 N/m with the mesh and the thickness.", "The cut leaves half of one plane on each side, and a face that ends in a whole plane can have very different values.", "The cut breaks 8.8 Tm–Se (2.76 to 3.08 Å) and 4.4 Mo–Se (2.75 Å) bonds per nm², for the two new faces together.", "The slab is bare and stoichiometric. A learned potential (PET-OMat) chose its cut and starting positions, from which r²SCAN relaxed it, with its middle held. A reconstruction may have been missed, and no other thickness was tried.", "The remaining notes are on the crystal's structure and ground state.", "Tm is calculated as trivalent, with its 4f electrons held in the core, so their moment and levels are left out. Its PAW file is pslibrary's, regenerated with an added f projector that was set by agreement with VASP."], "caution": "Some of these results are doubtful; see the notes after them.", "structure": {"cell": {"a": 9.494, "c": 11.75}, "sites": [["Tm", "3a", 0, 0, 0], ["Mo", "18f", 0.0181, 0.17, 0.4057], ["Se", "6c", 0, 0, 0.2351], ["Se", "18f", 0.0067, 0.6259, 0.7483]], "relaxed_in": "r²SCAN", "starting_structure": "a calculated one from the Materials Project", "slab": {"atoms": 60, "thickness_A": 13.5, "surface_cell": {"a": 6.74, "b": 13.47, "gamma": 89.6}}}, "values": {"surface_energy_J_per_m2": 0.38, "work_function_eV": 4.79, "tensile_surface_stress_averaged_over_directions_N_per_m": -1.5, "outer_atoms_move_out_from_slab_middle_A": {"Tm": -1.85}}, "ground_state": {"method": "r²SCAN", "program": "our DFT code", "energy_above_hull_meV_per_atom": 27, "magnetic_order_without_4f_moments": "none"}, "notes_on_the_results": {"notes": ["Relaxing forms new Tm–Se bonds of 2.68 Å in place of severed ones.", "It moves Tm atoms by up to 2.0 Å, so the values are of a face that has rearranged, and may no longer end as it was cut.", "The atoms of so soft a crystal can stay where the learned potential left them, with forces under the limit, so the outer atoms' moves are unsure.", "The remaining notes are on the crystal's structure and ground state.", "The ground state's Fermi level lies about 0.2 eV below a gap of about 1.0 eV, with 1 hole between them for every 15 atoms."]}, "run_times": {"this_property": ["The learned potential PET-OMat, first guess at the structure, which DFT may not use (15 atoms): 11 s on 4 vCPUs (AMD EPYC).", "The learned potential PET-OMat, screening and relaxations of candidate slabs, 3 runs (at most 112 atoms): from 84 s (1 face) to 7.0 min (15 faces) on 16 vCPUs (AMD EPYC), summing to 10 min.", "Our DFT code, r²SCAN relaxation in a fixed cell, 3 runs (cell with vacuum, 6 steps): from 74 s to 1.9 min (both of those: 45 atoms, 24 k-points) on 16 vCPUs (AMD EPYC), summing to 4.8 min.", "Our DFT code, r²SCAN single point, 6 runs: from 48 s (15 atoms, 756 k-points) to 2.8 min (60 atoms, 45 k-points, cell with vacuum) on 16 vCPUs (AMD EPYC), summing to 9.5 min.", "Together these used 6.6 vCPU-hours.", "These runs were for 3 cuts of its faces together."]}}